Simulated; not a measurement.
{"formula": "BiSb3Te6", "space_group": "Cm", "property": "lattice thermal conductivity", "of": {"temperature_K": 300}, "method": {"name": "the phonons' Boltzmann equation with three-phonon, four-phonon and isotope scattering, and wave-like tunnelling between branches, on forces from r²SCAN+rVV10", "program": "The DFT code, phono3py 4.13 and FourPhonon 1.3, with our own scripts for the force constants", "known_error": "In our test of r²SCAN+rVV10 near 300 K on 14 crystals of layers or chains, and none of molecules, it was typically a factor of 1.4 from the measured value, and mostly too high."}, "notes": ["Bi and Sb are ordered here on sites with like surroundings, over which a real sample may mix them at random. The conductivity is the ordered model's. Scattering by disorder is left out, so the disordered alloy's may be several times lower, above all where it mixes unlike masses.", "The conductivity is a mean over directions, for the perfect lattice as it is at 0 K, whether or not that survives to this temperature.", "The force constants were fitted to the forces in 142 randomly displaced supercells, with Born charges found by perturbation theory with r²SCAN.", "Across weak bonds the value is the least sure: in three layered crystals, other random supercells moved it by 11 to 24%, and the ratio of the best direction to the worst by up to 37%.", "The strongest bonds set the cubic forces' share, which says little of a loosely held atom.", "The carriers' medians are weighted by the heat that each mode carries, and that of the free path needn't be the product of the other two. These medians follow whichever modes still carry the heat, so more scattering can raise them.", "The carriers' speed along a direction is only its part that way, and the figures that name no direction are of the mean.", "Branches are counted from the lowest at each wavevector.", "The phonons' mesh has 918 wavevectors, and a listed mode's share of the heat is that of all its equivalent wavevectors together. The modes nearest Γ also stand for the longer waves that the mesh misses, so their shares, and those of the lowest frequencies, depend on the mesh.", "Tunnelling between branches is in the conductivity, and is left out of the shares of the heat and of the medians.", "The grains' walls are taken to scatter every phonon. The values by axis within one grain have the bulk crystal's tunnelling.", "An element's sites are numbered in the order in which the structure lists them.", "Wavevectors q are in the reciprocal axes of the conventional cell.", "The vibrations are calculated without spin–orbit coupling, which can shift them with such heavy atoms.", "The remaining notes are on the crystal's structure and ground state.", "The ground state's two gaps alone don't show whether spin–orbit coupling has inverted the bands.", "Without spin–orbit coupling, the gap in r²SCAN+rVV10 of a compound of Pb, Bi or Po can be far wider than the real one, as it is in PbTe and Bi₂Te₃.", "With spin–orbit coupling a gap in r²SCAN+rVV10 is usually too narrow, unless the bands are inverted, so it needn't be nearer the real one than the gap without."], "structure": {"cell": {"a": 20.88, "b": 4.313, "c": 7.473, "beta": 96.87}, "sites": [["Bi", "2a", 0, 0, 0], ["Sb", "2a", 0.1931, 0, 0.3981], ["Sb", "2a", 0.4961, 0, 0.5022], ["Sb", "2a", 0.6881, 0, 0.8981], ["Te", "2a", 0.095, 0, 0.6962], ["Te", "2a", 0.2715, 0, 0.0896], ["Te", "2a", 0.4147, 0, 0.7988], ["Te", "2a", 0.5965, 0, 0.2028], ["Te", "2a", 0.7718, 0, 0.5937], ["Te", "2a", 0.9153, 0, 0.3132]], "relaxed_in": "r²SCAN+rVV10", "starting_structure": "a calculated one from the Alexandria database"}, "values": {"conductivity_W_per_m_K": 1.3, "conductivity_by_axis_W_per_m_K": {"a": 0.54, "b": 1.6, "c": 1.6}, "principal_conductivities_W_per_m_K": [0.52, 1.6, 1.6], "isotopically_pure_conductivity_W_per_m_K": 1.3, "conductivity_in_100_nm_grains_W_per_m_K": 0.94, "conductivity_by_axis_within_one_100_nm_grain_W_per_m_K": {"a": 0.37, "b": 1.3, "c": 1.2}, "frequency_below_which_heat_is_carried_in_100_nm_grains_cm-1": {"50%": 30, "90%": 97}, "percent_of_heat_by_the_lowest_three_branches_in_100_nm_grains": 66, "lattice_thermal_diffusivity_mm2_per_s": 1.0, "isochoric_heat_capacity_MJ_per_m3_K": 1.22, "heat_carriers": {"median_free_path_nm": 25, "median_speed_km_per_s": 1.4, "median_lifetime_ps": 17, "percent_of_heat_capacity_that_carries_half_the_heat": 1.1}, "heat_carriers_along_the_best_direction": {"median_speed_km_per_s": 1.1, "median_lifetime_ps": 14, "percent_of_heat_capacity_that_carries_half_the_heat": 1.1}, "heat_carriers_along_the_worst_direction": {"median_speed_km_per_s": 0.82, "median_lifetime_ps": 33, "percent_of_heat_capacity_that_carries_half_the_heat": 0.18}, "frequency_below_which_heat_is_carried_cm-1": {"50%": 25, "90%": 83}, "percent_of_heat_by_frequency_cm-1": {"0 to 20": 39, "20 to 40": 36, "40 to 60": 9, "60 to 80": 6, "80 to 100": 4, "100 to 120": 3, "over 120": 4}, "percent_of_heat_by_branch": {"1": 30, "2": 22, "3": 22, "4": 2, "5": 2, "6": 2, "7 to 30": 19}, "modes_that_carry_the_most_heat": [{"branch": 3, "at": "q = (0, 0, 1/9)", "equivalent_wavevectors": 2, "frequency_cm-1": 16, "speed_km_per_s": 3.1, "lifetime_ps": 62, "percent_of_heat": 2.8}, {"branch": 3, "at": "q = (1/3, 0, 0)", "equivalent_wavevectors": 2, "frequency_cm-1": 12, "speed_km_per_s": 1.9, "lifetime_ps": 100, "percent_of_heat": 1.9}, {"branch": 3, "at": "q = (0, 1/17, 1/9)", "equivalent_wavevectors": 4, "frequency_cm-1": 21, "speed_km_per_s": 2.9, "lifetime_ps": 29, "percent_of_heat": 1.8}, {"branch": 1, "at": "q = (0, 1/17, 1/9)", "equivalent_wavevectors": 4, "frequency_cm-1": 10, "speed_km_per_s": 1.6, "lifetime_ps": 92, "percent_of_heat": 1.8}, {"branch": 3, "at": "q = (1/3, 1/17, 0)", "equivalent_wavevectors": 4, "frequency_cm-1": 19, "speed_km_per_s": 2.5, "lifetime_ps": 34, "percent_of_heat": 1.6}, {"branch": 3, "at": "q = (0, 1/17, 0)", "equivalent_wavevectors": 2, "frequency_cm-1": 14, "speed_km_per_s": 2.9, "lifetime_ps": 46, "percent_of_heat": 1.5}, {"branch": 1, "at": "q = (0, 1/17, 0)", "equivalent_wavevectors": 2, "frequency_cm-1": 6, "speed_km_per_s": 1.3, "lifetime_ps": 220, "percent_of_heat": 1.5}, {"branch": 2, "at": "q = (1/3, 0, −1/9)", "equivalent_wavevectors": 2, "frequency_cm-1": 9, "speed_km_per_s": 1.3, "lifetime_ps": 170, "percent_of_heat": 1.3}], "heat_capacity_weighted_anharmonic_linewidth_percent_of_frequency": 3.3, "cubic_forces_at_classical_thermal_displacements_percent_of_harmonic": 21, "four_phonon_percent_of_heat_carrying_phonons_scattering": 7, "tunnelling_percent_of_conductivity": 14}, "measured": ["Measured on Bi0.5Sb1.5Te3 (alloy, R-3m): thermal conductivity 0.9 W/(m K) (298 K, lattice part, p-type, excess Te).", "Measured on Bi0.5Sb1.5Te3 (alloy, R-3m): thermal conductivity 1.4 W/(m K) (polycrystal, in the basal plane, 298 K, p-type, nominal composition, melt-grown, along freezing direction, approximate).", "Measured on Bi0.5Sb1.5Te3 (alloy, R-3m): thermal conductivity 0.9 W/(m K) (along c, 298 K).", "Measured on Bi10Sb30Te60 (R-3m): thermal conductivity 1.4 W/(m K) (single crystal, 3.5e+19 carriers per cm³, in the basal plane, 300 K, p-type).", "Measured on Bi0.5Sb1.5Te3 (alloy, R-3m): thermal conductivity 0.7 W/(m K) (single crystal, in the basal plane, 298 K, lattice part, p-type)."], "ground_state": {"method": "r²SCAN+rVV10", "program": "dft", "energy_above_hull_meV_per_atom": 0, "magnetic_order": "none"}, "notes_on_the_results": {"notes": ["The direction of the lowest principal value lies 2° from the normal to b and c.", "The conductivity would be 7% higher without four-phonon scattering, and 1% lower in the relaxation-time approximation.", "Our own correction for the longest sound waves, which phono3py's mesh samples poorly, gives 10% of the conductivity.", "Tunnelling isn't calculated again for the mean values without four-phonon scattering, with one isotope of each element and in grains, but is held at 0.17 W/(m K).", "By the fitted force constants, the lowest optical mode at Γ is 33 cm⁻¹, moving the atoms mostly along a, with 49% of its kinetic energy on Sb (21% on Sb2 and 15% on Sb3), 26% on Te and 24% on Bi; and the lowest mode of the waves that double the cell, at the zone-boundary point q = (1, 0, 0), is 16 cm⁻¹, moving the atoms mostly along c, with 46% of its kinetic energy on Te, 34% on Sb (12% on Sb2 and 11% on Sb3) and 21% on Bi. Under 40 cm⁻¹ the fit can be off by tens of cm⁻¹, and can hide a weak instability.", "A separate calculation of its harmonic spectrum, by frozen waves, found no imaginary mode at its own wavevectors."]}, "run_times": {"this_property": ["Drawing of randomly displaced supercells: 1 s on 4 vCPUs (Intel Xeon).", "r²SCAN+rVV10 single point, 146 runs: from 20 s (30 atoms, 18 k-points) to 97 s (50 atoms, 40 k-points) on 16 vCPUs (AMD EPYC), summing to 97 min.", "r²SCAN DFPT permittivity and Born charges with their ground state (10 atoms, 135 k-points, 675-point k-mesh for the density and further k-points of its own for the field's response): 6.2 min on 16 vCPUs (AMD EPYC).", "phono3py and FourPhonon, phonon Boltzmann transport with three-phonon scattering and randomly sampled four-phonon processes, after a fit of force constants to given forces (10 atoms, 918 three-phonon q-points): 5.5 min on 16 vCPUs (Intel Xeon).", "Together these used 29 vCPU-hours."]}}